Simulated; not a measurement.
{"formula": "Sr3Ir4In4", "space_group": "I-43m", "property": "plasma frequency and Fermi velocity", "method": {"name": "r²SCAN", "program": "The DFT code and BoltzTraP2 26.3.1", "known_error": "In our tests on 28 metals, its plasma frequencies missed the measured ones by 13% in the median and were mostly too high, most of all in the magnets Fe and FeSn, at 1.7 and 2.6 times the measured."}, "notes": ["BoltzTraP2 interpolated the bands from 220 irreducible k-points. The sums over the Fermi surface are at 300 K, without spin–orbit coupling. The plasma frequency is Drude's, unscreened. All electrons are taken to have one mean free path λ, which isn't calculated. Correlations that make electrons heavier are left out."], "values": {"plasma_frequency_eV": 2.37, "rms_fermi_velocity_1e5_m_per_s": 2.83, "resistivity_times_mean_free_path_1e-16_ohm_m2": 27.2}, "structure": {"cell": {"a": 8.155}, "sites": [["Sr", "6b", 0, 0.5, 0.5], ["Ir", "8c", 0.1173, 0.1173, 0.1173], ["In", "8c", 0.3003, 0.3003, 0.3003]], "relaxed_in": "r²SCAN", "starting_structure": "a calculated one from the Alexandria database"}, "ground_state": {"method": "r²SCAN", "program": "dft", "energy_above_hull_meV_per_atom": 38, "magnetic_order": "none"}, "notes_on_the_results": {"notes": ["On their own k-mesh, these sums have 0.66 states per eV and atom at the Fermi level."]}, "run_times": {"this_property": ["r²SCAN single point with band energies, 2 runs (11 atoms, 6×6×6 k-mesh): 20 s (bands at 20 k-points) and 29 s (bands at 47 k-points) on 4 vCPUs (AMD EPYC).", "r²SCAN single point with band energies, 5 runs (11 atoms, 6×6×6 k-mesh): from 17 s (bands at 84 k-points) to 57 s (bands at 320 k-points) on 16 vCPUs (AMD EPYC), summing to 3.1 min.", "BoltzTraP2, band interpolation and Boltzmann transport, 4 runs (11 atoms): from 4 s (5 bands, 20 irreducible k-points) to 5 s (6 bands, 220 irreducible k-points) on 4 vCPUs (AMD EPYC), summing to 17 s.", "Together these used 54 vCPU-minutes."]}}